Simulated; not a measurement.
{"title": "an adsorbed RuO₃ taking O from the terrace, and leaving as RuO₄, on Ru(0001) with 4 O on the cell's terrace", "sort": "a metal adatom's uptake of a ligand, and its desorption", "process": "chemical etching, by neutral molecules or atoms in a vacuum, with no ions, light or solvent", "equation": "*RuO₃ + *O → RuO₄(g)", "notation": "A star marks an atom or group that is bound to the metal, and (g) one molecule in the gas. The adatom is written with every ligand that touches it, whether or not that also touches the terrace.", "surface": "Ru(0001), with one Ru adatom as *RuO₃, and 4 further O on the terrace in each cell (4.0 per nm²). A learned potential relaxed 240 arrangements, and DFT 3 of the lowest that have just those ligands on the adatom, a further O near it and a whole terrace. The lowest that kept those ligands and the terrace in DFT began the search for paths. But the energies count from a form that r²SCAN+rVV10 puts about 0.40 eV lower. It came from a later check, which compared the minima that DFT had already met with any new ones that a learned potential proposed and DFT relaxed, with the further O at any distance. Another may be lower still.", "series": [{"series": "A metal's adatom takes a ligand from the terrace and desorbs (the element that it takes: O; the atoms of that element that it already has: 3; its other ligands, which are O atoms: 0; the atoms of that element on the cell's terrace: 4)", "what_changes": "the metal and its face", "here": "Ru on Ru(0001)"}, {"series": "A metal's adatom takes a ligand from the terrace and desorbs (the metal and its face: Ru on Ru(0001); the atoms of that element that it already has: 3; its other ligands, which are O atoms: 0; the atoms of that element on the cell's terrace: 4)", "what_changes": "the element that it takes", "here": "O"}, {"series": "A metal's adatom takes a ligand from the terrace and desorbs (the metal and its face: Ru on Ru(0001); the element that it takes: O; its other ligands, which are O atoms: 0; the atoms of that element on the cell's terrace: 4)", "what_changes": "the atoms of that element that it already has", "here": 3}, {"series": "A metal's adatom takes a ligand from the terrace and desorbs (the metal and its face: Ru on Ru(0001); the element that it takes: O; the atoms of that element that it already has: 3; its other ligands, which are O atoms: 0)", "what_changes": "the atoms of that element on the cell's terrace", "here": 4}], "method": {"slab": "The slab was cut from the bulk crystal, with 4 atomic layers. The lowest 2 are held at the bulk's places. For this record DFT relaxed all but the 32 held atoms of the slab's 72 (Ru₆₅O₇), in a periodic cell of 10.79 by 10.79 Å at 120° (1.01 nm²) that is 22.5 Å high.", "dft": "Plane-wave PAW DFT, with a cutoff of 540 eV (around which the plane waves fade out), a 3×3 mesh of k-points shifted from Γ by 0.5 and 0.5 of a step, Gaussian smearing of 0.2 eV and a dipole correction. Each gas is one molecule in a box, at the same cutoff. Structures were converged on r²SCAN+rVV10's own forces, to 0.03 eV/Å unless a doubt says otherwise, by our optimiser, in which a learned potential only chooses the next point. Each energy is then a single point with a search for lower electronic states, magnetic ones included. The values in rev-vdW-DF2 and RPBE are such single points on r²SCAN+rVV10's structures, and not those methods' own minima or saddles. RPBE has no dispersion term, so can put a state that dispersion binds, as it does a large adsorbed molecule, far too high.", "search": "Paths were searched with the potential PET-MAD (PET-MAD-S 1.6, learned from r²SCAN without spin), with D3(BJ) added. From 2 choices of reacting atoms it relaxed 432 poses with the bonds half made, tried to climb from 36 of them to saddles, and drove the bonds from 40 other starts, and found 33 paths, repeats included. The choices were of these sorts: with O pulled along the terrace; with O pulled off the terrace. 4 of the lowest paths were then tried in DFT. The record gives the lowest, preferring those without side reactions. Each saddle has a negative curvature in DFT, and was followed down on both sides. A lower path, or another reaction altogether, may exist. Beside those counts, a second search from 54 new starts, with another learned potential, offered DFT two further paths. The path that is given came from it. A further search with the first potential set a terrace's O down all around the group, and pulled it in from 3 places where it came to rest. That gave no path, or none that looked clearly better, for DFT to follow.", "zero_point_terms": "They are harmonic, from the vibrations of 8 atoms at and around the reacting bonds, with all the others held.", "warnings": "The optimiser's points go through the program's interface for dynamics, which can warn of a trajectory's energy whenever the search jumps to an unrelated structure. A real change of electronic state at a given structure shows against its single point, and is then listed as a doubt."}, "known_errors": ["This sort of step hasn't been checked against measurements. In a related check of 14 measured bonds of H, O, Cl and I atoms to metals, r²SCAN+rVV10 overbound by a mean 12% (28% in the four with a halogen), where RPBE erred by 5%.", "In 25 such steps whose site and path were searched again, from other seeds and harder, the barrier moved by a mean 0.09 eV (16%). It fell by 0.1 to 0.2 eV in four, and rose by 0.1 to 0.5 eV in six. ", "Energies are electronic ones, extrapolated to no smearing, with no zero-point, thermal or entropy terms and no spin–orbit coupling. They hold for this slab and coverage, and the slab's size wasn't varied for this case.", "The adatom stands for one that a step edge, an ion or earlier etching has supplied, and the cost of making it isn't included. Real metals often etch through a thicker reacted layer, or as dimers and trimers, which weren't calculated."], "doubts": ["Some of these results are doubtful; see the notes after them."], "reacting_bonds": {"mechanism_searched": "The adatom binds one more O, which may also stay bound to the terrace. The path ends at the adsorbed RuO₄, if that has a minimum, and the desorption is then given only as an energy.", "bonds_to_form": ["Ru65–O69"], "bonds_free_to_break_or_stay": ["Ru53–O69", "Ru52–O69"]}, "outcome": "Three saddles were found on the path. The step's largest rise is from the surface before the step to the products apart. Another ligand's bond also changes on the way, so the path isn't that of this uptake alone. The barrier counts from before a move of 1.6 Å to the path's start, whose own saddle wasn't located. At the path's end the new ligand is on 2 terrace atoms.", "values": [{"quantity": "barrier, on a path with further reactions", "definition": "The energy of saddle 3 less that of the surface before the step. It's the path's largest rise from a minimum to a later saddle. The path itself starts 0.39 eV above the latter, and no barrier between those two was calculated.", "eV": {"r²SCAN+rVV10": 1.21, "rev-vdW-DF2": 1.14, "RPBE": 1.4}, "agreement": "The slab's 2 methods with dispersion span 0.07 eV, or 6% of r²SCAN+rVV10's value.", "zero_point_term_to_add_eV": {"r²SCAN+rVV10": -0.04}}, {"quantity": "reverse barrier, with further reactions", "definition": "The energy of saddle 3 less that of the path's end. It's the largest such rise on the way back from the path's end, from a minimum that has the new bond, and before any clearly lower one that lacks it. It isn't that of the equation as written, since other bonds have changed too (in the path's end, Ru65–O66 parted).", "eV": {"r²SCAN+rVV10": 0.14, "rev-vdW-DF2": 0.12, "RPBE": 0.1}, "agreement": "The slab's 2 methods with dispersion span 0.02 eV, or 14% of r²SCAN+rVV10's value.", "zero_point_term_to_add_eV": {"r²SCAN+rVV10": -0.01}}, {"quantity": "largest rise", "definition": "Each method's own largest rise from one state to a later one, between the reactants and the products, among the states that it calculated. In r²SCAN+rVV10 it's from the surface before the step to the products apart.", "eV": {"r²SCAN+rVV10": 5.55, "rev-vdW-DF2": 4.78, "RPBE": 3.02}, "agreement": "The slab's 2 methods with dispersion span 0.77 eV, or 14% of r²SCAN+rVV10's value.", "zero_point_term_to_add_eV": {"r²SCAN+rVV10": 0.0}}, {"quantity": "reaction energy", "definition": "The energy of the products apart less that of the surface before the step. It's negative where the step releases energy. The surface after is the lowest of 3 relaxed forms.", "eV": {"r²SCAN+rVV10": 5.55, "rev-vdW-DF2": 4.78, "RPBE": 3.02}, "agreement": "The slab's 2 methods with dispersion agree on the sign, and span 0.77 eV, or 14% of r²SCAN+rVV10's value. RPBE, without dispersion, has the same sign as r²SCAN+rVV10.", "zero_point_term_to_add_eV": {"r²SCAN+rVV10": 0.0}}, {"quantity": "reaction energy before anything leaves, with further reactions", "definition": "The energy of the path's end less that of the surface before the step. The path's end may not be the adsorbed product's lowest form. It isn't that of the equation as written, since other bonds have changed too (in the path's end, Ru65–O66 parted).", "eV": {"r²SCAN+rVV10": 1.07, "rev-vdW-DF2": 1.02, "RPBE": 1.3}, "agreement": "The slab's 2 methods with dispersion agree on the sign, and span 0.05 eV, or 5% of r²SCAN+rVV10's value. RPBE, without dispersion, has the same sign as r²SCAN+rVV10.", "zero_point_term_to_add_eV": {"r²SCAN+rVV10": -0.03}}, {"quantity": "desorption energy of what leaves, with further reactions", "definition": "The energy of the products apart less that of the path's end. It includes the surface's relaxation afterwards, and no barrier to it was searched for. The path's end may not be the adsorbed product's lowest form. It isn't that of the equation as written, since other bonds have changed too (in the path's end, Ru65–O66 parted).", "eV": {"r²SCAN+rVV10": 4.48, "rev-vdW-DF2": 3.76, "RPBE": 1.72}, "agreement": "The slab's 2 methods with dispersion agree on the sign, and span 0.72 eV, or 16% of r²SCAN+rVV10's value. RPBE, without dispersion, has the same sign as r²SCAN+rVV10.", "zero_point_term_to_add_eV": {"r²SCAN+rVV10": 0.03}}, {"quantity": "reaction energy to the lowest adsorbed product found", "definition": "The energy of the lowest adsorbed product found, less that of the surface before the step. It came from a later check, which compared the minima that DFT had already met with any new ones that a learned potential proposed and DFT relaxed. No path to it is given. In it the adatom is on 3 terrace atoms, and has O at 1.66 Å (clear of the terrace), O at 2.05 Å (on 2 terrace atoms), O at 2.05 Å (on 2 terrace atoms) and O at 2.06 Å (on 3 terrace atoms).", "eV": {"r²SCAN+rVV10": 0.55, "rev-vdW-DF2": 0.44, "RPBE": 0.48}, "agreement": "The slab's 2 methods with dispersion agree on the sign, and span 0.11 eV, or 20% of r²SCAN+rVV10's value. RPBE, without dispersion, has the same sign as r²SCAN+rVV10."}, {"quantity": "desorption energy from the lowest adsorbed product found", "definition": "The energy of the products apart less that of this adsorbed product. No barrier to it was searched for.", "eV": {"r²SCAN+rVV10": 4.99, "rev-vdW-DF2": 4.34, "RPBE": 2.55}, "agreement": "The slab's 2 methods with dispersion agree on the sign, and span 0.65 eV, or 13% of r²SCAN+rVV10's value. RPBE, without dispersion, has the same sign as r²SCAN+rVV10."}], "notes": ["In the surface after the step the other adsorbed O atoms are in the lowest arrangement that was relaxed for this record, so the energies to the gas include their rearranging."], "states": {"about": "All of these are r²SCAN+rVV10's, unless a key names another method. An atom's number is its place in the cell, and a bonded neighbour is any atom within about 1.3 times the sum of the covalent radii, which at a saddle can be a mere contact. Energies count from the surface before the step, with any arriving gas far away. An imaginary wavenumber is from DFT's curvature along a direction that the optimiser's model gave, so its size is a lower limit. Atoms' moments are Hirshfeld's. Where a molecule has no bound empty level, its LUMO is a state of its box. A d band's centre is taken from 10 eV below the Fermi level to 5 eV above. The dipole is the whole cell's, and is positive where its positive end is on top.", "in_order": [{"state": "the surface before the step", "is": "a minimum", "energy_eV": 0.0, "lengths_Å": {"Ru65–O69": 5.46, "Ru53–O69": 1.99, "Ru52–O69": 1.99}, "bonded_neighbours_Å": {"Ru52": "O69 1.99, 9 Ru at 2.53 to 2.85", "Ru53": "O69 1.99, 9 Ru at 2.54 to 2.85", "Ru65": "O66 1.80, O67 1.80, O68 1.80, Ru55 2.58, Ru50 2.58, Ru54 2.58", "O69": "Ru53 1.99, Ru56 1.99, Ru52 1.99"}, "bader_charges_e": {"Ru52": 0.25, "Ru53": 0.28, "Ru65": 1.31, "O69": -0.91}, "work_function_eV": 5.44, "d_band_centres_from_the_fermi_level_eV": {"Ru52": -1.91, "Ru53": -1.92, "Ru65": -2.42}, "dipole_e_Å": -0.18}, {"state": "the path's start", "is": "a minimum", "energy_eV": 0.39, "lengths_Å": {"Ru65–O69": 4.16, "Ru53–O69": 2.03, "Ru52–O69": 2.03}, "other_bonds_since_the_reactants": "Ru49–O69, Ru59–O70 and Ru63–O70 formed, and Ru56–O69, Ru60–O70 and Ru61–O70 parted"}, {"state": "saddle 1", "is": "a saddle", "energy_eV": 0.78, "lengths_Å": {"Ru65–O69": 3.53, "Ru53–O69": 1.94, "Ru52–O69": 2.74}, "angles_deg": {"Ru53–O69–Ru65": 116, "Ru52–O69–Ru65": 153}, "imaginary_wavenumber_per_cm": 174, "bonded_neighbours_Å": {"Ru52": "9 Ru at 2.53 to 2.75", "Ru53": "O69 1.94, 9 Ru at 2.55 to 2.84", "Ru65": "O67 1.79, O66 1.80, O68 1.81, Ru55 2.56, Ru50 2.57, Ru54 2.59", "O69": "Ru49 1.90, Ru53 1.94"}, "bader_charges_e": {"Ru52": 0.05, "Ru53": 0.28, "Ru65": 1.33, "O69": -0.86}, "work_function_eV": 5.52, "dipole_e_Å": -0.22, "other_bonds_since_the_reactants": "Ru49–O69, Ru59–O70 and Ru63–O70 formed, and Ru56–O69, Ru60–O70 and Ru61–O70 parted"}, {"state": "intermediate 1", "is": "a minimum", "energy_eV": 0.49, "lengths_Å": {"Ru65–O69": 3.2, "Ru53–O69": 1.96, "Ru52–O69": 3.19}, "other_bonds_since_the_reactants": "Ru49–O69, Ru54–O69, Ru59–O70 and Ru63–O70 formed, and Ru56–O69, Ru60–O70 and Ru61–O70 parted"}, {"state": "saddle 2", "is": "a saddle", "energy_eV": 0.5, "lengths_Å": {"Ru65–O69": 3.15, "Ru53–O69": 1.97, "Ru52–O69": 3.24}, "angles_deg": {"Ru53–O69–Ru65": 139, "Ru52–O69–Ru65": 155}, "imaginary_wavenumber_per_cm": 76, "bonded_neighbours_Å": {"Ru52": "9 Ru at 2.53 to 2.74", "Ru53": "O69 1.97, 9 Ru at 2.55 to 2.85", "Ru65": "O66 1.80, O68 1.82, O67 1.84, Ru55 2.51, Ru50 2.60, Ru54 2.62", "O69": "Ru49 1.95, Ru53 1.97, Ru54 2.06"}, "bader_charges_e": {"Ru52": -0.01, "Ru53": 0.25, "Ru65": 1.3, "O69": -0.9}, "work_function_eV": 5.42, "dipole_e_Å": -0.16, "other_bonds_since_the_reactants": "Ru49–O69, Ru54–O69, Ru59–O70 and Ru63–O70 formed, and Ru56–O69, Ru60–O70 and Ru61–O70 parted"}, {"state": "intermediate 2", "is": "a minimum", "energy_eV": 0.47, "lengths_Å": {"Ru65–O69": 3.09, "Ru53–O69": 1.98, "Ru52–O69": 3.26}, "bonded_neighbours_Å": {"Ru52": "9 Ru at 2.53 to 2.74", "Ru53": "O69 1.98, 9 Ru at 2.55 to 2.84", "Ru65": "O66 1.80, O68 1.82, O67 1.91, Ru55 2.49, Ru54 2.61, Ru50 2.61", "O69": "Ru49 1.97, Ru53 1.98, Ru54 2.05"}, "bader_charges_e": {"Ru52": -0.01, "Ru53": 0.25, "Ru65": 1.26, "O69": -0.91}, "work_function_eV": 5.4, "dipole_e_Å": -0.15, "other_bonds_since_the_reactants": "Ru49–O69, Ru54–O69, Ru59–O67, Ru59–O70 and Ru63–O70 formed, and Ru56–O69, Ru60–O70 and Ru61–O70 parted"}, {"state": "saddle 3", "is": "a saddle", "energy_eV": 1.21, "lengths_Å": {"Ru65–O69": 2.11, "Ru53–O69": 2.95, "Ru52–O69": 3.95}, "angles_deg": {"Ru53–O69–Ru65": 130, "Ru52–O69–Ru65": 162}, "imaginary_wavenumber_per_cm": 111, "bonded_neighbours_Å": {"Ru52": "9 Ru at 2.54 to 2.79", "Ru53": "9 Ru at 2.52 to 2.82", "Ru65": "O68 1.90, O66 1.94, O67 2.04, O69 2.11, Ru54 2.44, Ru55 2.50, Ru50 2.53", "O69": "Ru49 2.02, Ru54 2.06, Ru65 2.11"}, "bader_charges_e": {"Ru52": -0.01, "Ru53": 0.03, "Ru65": 1.22, "O69": -0.93}, "moments_muB": {"cell": 0.74, "Ru52": -0.01, "Ru53": 0.0, "Ru65": 0.6, "O69": 0.01}, "work_function_eV": 5.57, "dipole_e_Å": -0.24, "other_bonds_since_the_reactants": "Ru49–O69, Ru54–O69, Ru59–O67, Ru59–O70 and Ru63–O70 formed, and Ru56–O69, Ru60–O70 and Ru61–O70 parted"}, {"state": "the path's end", "is": "a minimum", "energy_eV": 1.07, "lengths_Å": {"Ru65–O69": 2.18, "Ru53–O69": 2.84, "Ru52–O69": 3.85}, "bonded_neighbours_Å": {"Ru52": "9 Ru at 2.54 to 2.79", "Ru53": "9 Ru at 2.53 to 2.84", "Ru65": "O68 1.87, O67 1.94, O69 2.18, Ru54 2.46, Ru50 2.52, Ru55 2.53", "O69": "Ru49 1.99, Ru54 2.05, Ru65 2.18"}, "bader_charges_e": {"Ru52": -0.02, "Ru53": 0.04, "Ru65": 1.02, "O69": -0.93}, "work_function_eV": 5.39, "dipole_e_Å": -0.13, "other_bonds_since_the_reactants": "Ru49–O69, Ru51–O66, Ru54–O69, Ru59–O67, Ru59–O70, Ru62–O66 and Ru63–O70 formed, and Ru56–O69, Ru60–O70, Ru61–O70 and Ru65–O66 parted"}, {"state": "the surface after the step", "is": "a minimum", "bonded_neighbours_Å": {"Ru52": "O72 1.99, 9 Ru at 2.54 to 2.86", "Ru53": "O71 1.99, 9 Ru at 2.54 to 2.86"}, "bader_charges_e": {"Ru52": 0.24, "Ru53": 0.24}, "work_function_eV": 5.27, "dipole_e_Å": -0.07}, {"state": "the leaving gas", "is": "a molecule of RuO₄", "lengths_Å": {"Ru65–O69": 1.68}, "bonded_neighbours_Å": {"Ru65": "O69 1.68, O67 1.68, O68 1.68, O66 1.68", "O69": "Ru65 1.68"}, "bader_charges_e": {"Ru65": 2.42, "O69": -0.61}, "homo_lumo_gap_eV": {"r²SCAN+rVV10": 3.5}}]}, "structures": {"about": "Positions in Å of the reacting groups and the atoms that hold them, with the vacuum along +z. The minima and saddles are r²SCAN+rVV10's. The slab is periodic in its plane, so two bonded atoms may be printed a cell apart.", "the path's start": "Ru49 1.33 0.69 12.36; Ru50 -0.10 3.08 12.37; Ru51 -1.39 5.51 12.29; Ru52 2.74 -1.51 12.35; Ru53 4.08 0.75 12.38; Ru54 2.81 3.09 12.40; Ru55 1.34 5.58 12.38; Ru59 4.01 5.46 12.33; Ru62 -2.70 3.16 12.38; Ru65 1.33 3.91 14.33; O66 -0.22 2.99 14.37; O67 2.89 3.02 14.40; O68 1.31 5.71 14.38; O69 2.70 0.03 13.68", "saddle 1": "Ru49 1.27 0.65 12.37; Ru50 -0.10 3.08 12.40; Ru51 -1.37 5.48 12.30; Ru52 2.73 -1.58 12.28; Ru53 4.11 0.72 12.38; Ru54 2.85 3.13 12.45; Ru55 1.32 5.58 12.36; Ru59 3.99 5.44 12.33; Ru62 -2.69 3.15 12.39; Ru65 1.31 3.98 14.35; O66 -0.15 2.93 14.40; O67 2.98 3.33 14.45; O68 1.16 5.78 14.35; O69 2.65 0.78 13.66", "saddle 2": "Ru49 1.27 0.70 12.35; Ru50 -0.08 3.09 12.42; Ru51 -1.38 5.49 12.29; Ru52 2.72 -1.59 12.27; Ru53 4.12 0.74 12.35; Ru54 2.80 3.14 12.43; Ru55 1.31 5.61 12.36; Ru59 3.97 5.43 12.38; Ru62 -2.69 3.15 12.40; Ru65 1.32 4.10 14.36; O66 0.02 2.85 14.41; O67 3.15 3.92 14.27; O68 0.93 5.87 14.29; O69 2.67 1.39 13.52", "saddle 3": "Ru49 1.28 0.83 12.40; Ru50 -0.11 3.12 12.34; Ru51 -1.38 5.47 12.33; Ru52 2.72 -1.56 12.28; Ru53 4.10 0.79 12.30; Ru54 2.80 3.05 12.44; Ru55 1.31 5.62 12.35; Ru59 3.94 5.41 12.42; Ru62 -2.72 3.15 12.37; Ru65 1.38 3.96 14.21; O66 -0.56 3.78 14.10; O67 3.39 4.21 13.98; O68 1.18 5.85 14.25; O69 1.94 1.94 13.95", "the path's end": "Ru49 1.26 0.81 12.40; Ru50 -0.03 3.12 12.30; Ru51 -1.38 5.55 12.37; Ru52 2.73 -1.56 12.28; Ru53 4.10 0.80 12.30; Ru54 2.79 3.03 12.44; Ru55 1.31 5.61 12.39; Ru59 3.92 5.39 12.43; Ru62 -2.69 3.14 12.47; Ru65 1.37 3.90 14.25; O66 -1.21 3.99 13.64; O67 3.28 4.17 14.02; O68 0.95 5.72 14.30; O69 2.02 1.85 13.92"}, "notes_on_the_results": {"doubts": ["By the path's end, Ru65–O66 parted too. The equation doesn't show that, and the energies include it.", "Another proposed path, which might be lower, came to nothing in DFT. The path has a hump, at which no saddle was found.", "At saddle 3 none of the step's own bonds is clearly forming or breaking: each is either well beyond a bond's length or little changed by the unstable mode, in which O66 moves most. So it's either a very loose saddle or that of another motion on the way, such as a group's turning. Values that rest on it are this path's, and a better path may lie lower.", "The single point of saddle 3 has a force of 0.16 eV/Å, where the run that made its structure had 0.03. That run had no spin, and the single point has moments."]}, "run_times": ["search for an adatom's site with the learned potential PET-MAD and D3(BJ), 2 runs (72 atoms): 307 to 498 s each on 16 vCPUs (Intel Xeon).", "r²SCAN+rVV10 relaxation, with the learned potential PET-MAD choosing the steps, 13 runs (67 to 72 atoms): 110 to 662 s each on 16 vCPUs (AMD EPYC, AMD EPYC 9755, Intel Xeon).", "r²SCAN+rVV10 single point, with a search for lower electronic states, 20 runs (67 to 72 atoms): 652 to 5,220 s each on 16 vCPUs (AMD EPYC, AMD EPYC 9755, Intel Xeon).", "r²SCAN+rVV10 relaxations of a molecule in the DFT code, from several shapes and spins (5 atoms): 162 s on 8 vCPUs (AMD EPYC).", "starts for a second search with the learned potential PET-MAD and D3(BJ), 2 runs (72 atoms): 181 to 382 s each on 8 vCPUs (AMD EPYC, Intel Xeon).", "searches for saddles and their ends with a learned potential, and not DFT, 2 runs (72 atoms): 64 to 68 s each on one shared H100.", "single points on a second search's paths with the learned potential PET-MAD and D3(BJ), 2 runs (72 atoms): 64 to 73 s each on 4 vCPUs (AMD EPYC).", "search for the step's paths with the learned potential PET-MAD and D3(BJ), 2 runs (72 atoms): 2,215 to 2,375 s each on 16 vCPUs (AMD EPYC).", "r²SCAN+rVV10 search for saddles and their ends in the DFT code, with the learned potential PET-MAD choosing the steps (72 atoms): 36,460 s on 16 vCPUs (Intel Xeon 6975P-C).", "relaxations with the learned potential PET-MAD and D3(BJ) (67 atoms): 342 s on 8 vCPUs (AMD EPYC).", "r²SCAN+rVV10 relaxation of a molecule in the DFT code, with the learned potential PET-MAD choosing the steps, 2 runs (5 atoms): 33 to 43 s each on 8 vCPUs (AMD EPYC, Intel Xeon).", "r²SCAN+rVV10 single point of a molecule in the DFT code, with a search for lower electronic states, 2 runs (5 atoms): 46 to 98 s each on 8 vCPUs (AMD EPYC, Intel Xeon).", "rev-vdW-DF2 single point of a molecule in the DFT code, with a search for lower electronic states (5 atoms): 22 s on 8 vCPUs (AMD EPYC).", "RPBE single point of a molecule in the DFT code, with a search for lower electronic states (5 atoms): 13 s on 8 vCPUs (AMD EPYC).", "rev-vdW-DF2 single point, with a search for lower electronic states, 3 runs (72 atoms): 259 to 795 s each on 16 vCPUs (AMD EPYC, AMD EPYC 9755, Intel Xeon 6975P-C).", "RPBE single point, with a search for lower electronic states, 3 runs (72 atoms): 286 to 679 s each on 16 vCPUs (AMD EPYC, AMD EPYC 9755, Intel Xeon 6975P-C).", "rev-vdW-DF2 single points on 5 structures in the DFT code, with a search for lower electronic states (72 atoms): 1,372 s on 16 vCPUs (AMD EPYC).", "RPBE single points on 5 structures in the DFT code, with a search for lower electronic states (72 atoms): 8,031 s on 16 vCPUs (Intel Xeon).", "r²SCAN+rVV10 force constants by finite differences in the DFT code, 7 runs (67 to 72 atoms): 467 to 4,867 s each on 16 vCPUs (AMD EPYC, Intel Xeon, Intel Xeon 6975P-C).", "r²SCAN+rVV10 force constants by finite differences in the DFT code (5 atoms): 135 s on 8 vCPUs (AMD EPYC).", "search for paths from an adatom's other sides with the learned potential PET-MAD and D3(BJ) (72 atoms): 623 s on 16 vCPUs (AMD EPYC)."]}